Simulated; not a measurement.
{"formula": "Sr2CaMg2", "space_group": "P4/mbm", "property": "Bader charges", "method": {"name": "r²SCAN, with Bader's analysis of the density", "program": "our DFT code", "known_error": "In our tests on over 100 crystals, our DFT code's and VASP's mean charges of an element differed by 0.01 e in the median, and by about 0.3 e at most, in perchlorates, where our DFT code's match a calculation with all the electrons."}, "notes": ["A Bader charge is not an oxidation state: in a salt it's usually smaller, and in an alloy it also counts how the atoms share the space.", "Our own script averages the atoms' charges, and gives any maximum of the density on a bond between two like atoms of a non-metal or metalloid to those atoms.", "Electrons between the atoms, as in an electride, count as an atom's unless the density has a maximum there."], "structure": {"cell": {"a": 9.056, "c": 4.937}, "sites": [["Sr", "4g", 0.1716, 0.6716, 0], ["Ca", "2b", 0, 0, 0.5], ["Mg", "4h", 0.3776, 0.8776, 0.5]], "relaxed_in": "r²SCAN", "starting_structure": "a calculated one from the Alexandria database"}, "values": {"mean_charges_e": {"Sr": 1.18, "Ca": 0.77, "Mg": -1.56}, "mean_basin_volumes_Å3": {"Sr": 27.1, "Ca": 32.0, "Mg": 58.1}}, "ground_state": {"method": "r²SCAN", "program": "our DFT code", "energy_above_hull_meV_per_atom": 71, "magnetic_order": "none"}, "run_times": {"this_property": ["Our DFT code, r²SCAN single point with Bader charges (10 atoms, 250 k-points): 21 s on 4 vCPUs (AMD EPYC)."]}}